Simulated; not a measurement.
{"formula": "Ti3GeC2", "space_group": "P6_3/mmc", "property": "the optical frequencies, with the atoms that move in each", "method": {"name": "lattice dynamics at Γ, starting from the crystal as relaxed in vdW-DF-cx", "program": "VASP 6.6.1", "run_in": "vdW-DF-cx", "as_run": ["VASP calculated the vibrations at Γ from displacements in vdW-DF-cx, for the relaxed crystal."], "in_general": "The harmonic frequencies at the zone centre of the primitive cell are calculated in the ground state's own method and magnetic order, for a metal or an insulator. They leave out the longitudinal shift, anharmonicity and the rest of the zone, so they can't show that a crystal is stable. Against 15 or more crystals' measurements, r²SCAN's and HSE06's highest frequency was typically 2 or 3% off, more if soft. Our DFT code gives the force constants, or VASP the forces on displaced atoms, from which our own scripts take them. The scripts impose the crystal's symmetry and the acoustic sum rule, and find the modes."}, "notes": ["VASP calculated the vibrations at Γ from displacements in vdW-DF-cx, for the relaxed crystal."], "structure": {"cell": {"a": 3.073, "c": 17.713}, "sites": [["Ti", "2a", 0, 0, 0], ["Ti", "4f", "1/3", "2/3", 0.133], ["Ge", "2b", 0, 0, 0.25], ["C", "4f", "1/3", "2/3", 0.5717]], "relaxed_in": "vdW-DF-cx", "starting_structure": "a calculated one from the Materials Project"}, "values": {"lowest_optical_vibration_at_Γ_in_cm⁻¹": 86, "highest_vibration_at_Γ_without_the_longitudinal_shift_in_cm⁻¹": 676}, "notes_on_the_results": {"notes": ["Optical vibrations at Γ in cm⁻¹, each with the element that has the largest share of its kinetic energy: 86 (×2, 86% Ti), 91 (×2, 89% Ge), 126 (×2, 69% Ge), 132 (86% Ti), 155 (74% Ge), 188 (×2, 93% Ti), 188 (×2, 82% Ti), 242 (66% Ge), 274 (94% Ti), 279 (×2, 99% Ti), 281 (×2, 100% Ti), 303 (70% Ti), 404 (98% Ti), 412 (94% Ti), 573 (85% C), 578 (84% C), 626 (×2, 93% C), 628 (×2, 93% C), 630 (×2, 86% C), 631 (×2, 86% C), 668 (94% C), 676 (94% C).", "Each element's frequency in cm⁻¹, if one of its atoms moved in every primitive cell, all in step, with the other atoms held, as a root mean square over sites and directions: Ti 284, Ge 149 and C 596. That leaves out the forces between an atom and its own copies, the nearest 3.1 Å away, so an atom that moved alone could be far faster. The root mean square of all the frequencies at Γ, with the three acoustic ones as zero, is 403 cm⁻¹."]}, "run_times": {"this_calculation": ["VASP, vdW-DF-cx forces in one displaced cell for Γ phonons, 7 runs (12 atoms, 768 k-points): 4.0 to 9.8 min each on 16 vCPUs, summing to 50 min."]}}